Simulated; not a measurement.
{"material": "amorphous SiO₂/largely crystalline HfO₂ with an oxide layer of 75% Sm and 25% Al", "family": "dipole layers between amorphous silica and largely crystalline hafnia", "design": {"dopant": "Sm", "codopant": "Al", "share": 25}, "added_cations_1e14_per_cm2": {"Al": 1.81, "Sm": 5.44}, "method": "Learned potentials made this structure. NEP89 quenched the two films, and PET-MAD relaxed them, and then, with every mass set to 25 u, melted the middle of the stack at 5000 K, held it at 3200 K for 4.5 ps, cooled it to 1400 K in 9 ps and then to 100 K, and relaxed it. r²SCAN in our DFT code at 500 eV (PAW, Γ point, dipole correction) then relaxed it for up to 12 steps, towards 0.12 eV/Å. Atoms tagged 0 stayed where the potentials put them, and those tagged 2 moved as one body. The undoped stacks' and crystalline oxides' values were calculated beforehand in our DFT code, with the same PAW files. A threshold shift is the vacuum step of a blank, which is the same stack with a layer of HfO₂, less this stack's. The learned potential is poor for open 4f shells, so it melted Y in place of Sm, and only the DFT relaxation tells the two apart. There Sm is trivalent, with its 4f electrons held in the core, so their levels are left out of the gap.", "check_against_measurements": "This method missed its check: for six elements, differences between mean shifts were 0.32 V off, where 0.25 was allowed and predicting no change gives 0.44. That supports a large change's direction, and not its size. The other quantities are unchecked. Measured with Al alone, in other stacks: +40 mV for each 10¹⁴/cm² (Suarez-Segovia et al., IEEE Electron Device Letters), and +0.12 V for 0.56 nm of its oxide (Zheng et al., IEEE Transactions on Electron Devices, 2022). No measured shift was compared for Sm.", "limits": "There is no silicon channel, gate metal or fixed charge, and the layer was put at the interface by hand. The potentials have no explicit long-range electrostatics. PET-MAD's energies favour large dipoles more than r²SCAN's do, so it probably exaggerates differences between layers. The slab's free faces can set its gap. The melt's height is fixed by an assumed volume for each oxide, which the added thickness mostly repeats.", "note": "This is one small glass. Its step scatters from glass to glass by 0.6 to 1.2 V, depending on the layer, so only the mean of many is a prediction. A state's shares are as our DFT code divides it among the atoms, and another division would give other shares.", "caution": "Some of these results are doubtful; see the notes after them.", "zero_of_the_shifts": "The blank only adds HfO₂ to HfO₂, which should shift nothing, yet its vacuum step lies 0.26 ± 0.05 V from that of the stack with no layer, for an unknown cause. So the zero of these shifts is unsure by about that much, and those from the blank were mostly more negative than the measured ones.", "threshold_shift_of_all_cells_V": {"mean": -0.41, "standard_error": 0.08, "cells": 128, "mean_from_the_stack_with_no_layer": -0.145}, "r2SCAN": {"vacuum_step_hafnia_less_silica_eV": -0.699, "slab_gap_eV": 3.939, "highest_filled_state_shares": {"O": 0.95, "Si": 0.0, "Hf": 0.05, "Sm": 0.0, "Al": 0.0}, "lowest_empty_state_shares": {"O": 0.59, "Si": 0.05, "Hf": 0.17, "Sm": 0.18, "Al": 0.01}, "threshold_shift_V": -0.945, "largest_force_left_eV_per_angstrom": 0.071, "dopants": {"Al": {"effective_coordination_number": 4.31, "oxygen_bond_angstrom": 1.804, "share_of_its_oxygens_on_Si": 0.62, "share_of_its_oxygens_on_Hf": 0.5}, "Sm": {"effective_coordination_number": 4.88, "oxygen_bond_angstrom": 2.316, "share_of_its_oxygens_on_Si": 0.64, "share_of_its_oxygens_on_Hf": 0.54}}, "Si_O_Si_bridges": 38, "oxygens_on_one_Si": 20, "O_O_bonds": 0}, "structure_from_the_learned_potentials": {"cell_angstrom": [10.5, 10.5, 29.0], "elements": "O Si Si O O Si Si O O Si O O Si O O O O O Si O O O O O O O O O Si O O Si O O O Si Si O O O Si O O O Si O O Si O O Si Si Si O Si O O O O Si O O Si Si Si O Si Si O O O O O O Hf O Hf Hf O O O O Hf Hf O Hf O O O O O O Hf Hf O O Hf Hf O O Hf O O Hf Hf O O O O Hf Hf O O Hf O O Hf O O O O O Hf O O Hf O Hf O Hf O O O O Hf O O O Hf O O O O Hf Sm O O Sm Sm Al O O Sm O O O Al Sm O O O O Sm O", "tags": "01110100000101101000111101010101000000001111011110100011100101011101100111221122212122111222121122112212222111121121112212121211122222121122112111111111111111111111", "positions_angstrom": [[0.079, 10.281, 7.562], [8.01, 4.603, 15.281], [5.308, 5.765, 10.235], [0.857, 3.856, 9.756], [1.404, 2.57, 7.358], [6.583, 3.264, 8.981], [5.028, 10.358, 6.926], [2.867, 2.865, 5.248], [10.083, 4.404, 7.582], [9.795, 4.608, 5.97], [2.537, 8.238, 8.331], [7.894, 2.892, 9.837], [1.362, 2.436, 5.737], [8.489, 7.801, 17.429], [4.489, 0.085, 10.91], [9.0, 10.304, 5.403], [5.488, 7.324, 10.174], [5.268, 10.115, 8.506], [1.043, 3.939, 8.158], [8.203, 4.44, 5.619], [7.091, 0.893, 14.442], [1.927, 5.46, 11.481], [8.189, 1.825, 12.188], [9.223, 8.98, 9.196], [4.459, 1.349, 6.623], [4.65, 2.318, 12.66], [0.972, 0.906, 5.346], [3.588, 7.392, 12.105], [0.024, 10.211, 5.925], [0.916, 7.728, 13.148], [4.045, 9.175, 6.394], [2.054, 2.374, 14.866], [6.815, 3.069, 7.402], [0.403, 8.743, 5.404], [2.076, 5.134, 7.763], [9.358, 0.05, 8.615], [3.682, 5.298, 7.985], [0.218, 3.483, 5.21], [10.279, 6.094, 5.521], [7.656, 1.917, 5.284], [3.385, 5.814, 12.145], [9.589, 1.889, 14.291], [6.316, 4.792, 9.445], [10.074, 4.719, 11.998], [0.621, 7.326, 6.144], [3.842, 5.434, 9.568], [2.426, 9.628, 12.134], [5.559, 0.619, 9.808], [7.406, 3.551, 14.071], [2.228, 7.192, 5.933], [8.071, 2.018, 13.774], [4.264, 2.882, 6.094], [7.805, 0.562, 6.148], [8.265, 0.832, 7.693], [8.222, 1.53, 10.624], [5.411, 2.189, 9.411], [4.866, 5.141, 11.76], [6.435, 10.212, 6.144], [4.238, 3.925, 7.352], [0.929, 8.941, 12.029], [4.31, 6.599, 7.232], [0.96, 8.484, 10.437], [3.308, 7.849, 6.942], [0.444, 5.097, 10.723], [10.423, 7.84, 9.259], [9.581, 0.96, 9.939], [7.058, 3.302, 5.832], [7.448, 10.253, 15.616], [10.354, 10.07, 12.399], [5.545, 3.432, 5.215], [0.199, 7.421, 7.728], [7.069, 0.405, 10.337], [9.588, 7.202, 20.086], [1.803, 1.409, 13.522], [4.18, 3.74, 22.264], [0.298, 3.743, 23.739], [3.652, 0.647, 12.83], [6.611, 7.585, 16.434], [5.595, 5.495, 21.781], [3.066, 5.49, 21.976], [2.74, 0.239, 23.787], [0.266, 10.046, 15.179], [6.844, 1.989, 23.365], [0.352, 5.573, 19.581], [8.317, 5.491, 21.977], [6.844, 8.989, 23.365], [1.84, 4.191, 17.057], [1.836, 7.381, 15.929], [6.773, 4.316, 19.154], [7.989, 7.239, 23.788], [5.549, 3.743, 23.736], [5.593, 1.993, 21.779], [0.097, 3.683, 16.445], [1.595, 8.988, 23.366], [6.882, 5.724, 15.472], [10.07, 2.135, 17.825], [1.594, 5.489, 23.367], [4.181, 7.24, 22.266], [5.95, 7.157, 18.297], [7.392, 1.707, 18.98], [1.594, 1.989, 23.364], [0.299, 0.243, 23.738], [0.042, 9.556, 17.726], [9.432, 3.74, 22.265], [9.431, 7.242, 22.265], [0.298, 7.245, 23.741], [0.344, 1.994, 21.781], [7.226, 9.325, 19.368], [9.542, 3.584, 20.14], [5.313, 5.582, 19.532], [2.982, 3.407, 18.461], [3.067, 8.989, 21.977], [4.627, 2.146, 17.888], [8.342, 3.355, 18.525], [7.99, 0.239, 23.787], [9.786, 0.263, 20.087], [9.132, 8.942, 19.139], [4.37, 3.706, 20.104], [2.739, 7.237, 23.789], [3.066, 1.992, 21.975], [3.978, 5.331, 18.064], [8.316, 8.991, 21.976], [5.351, 8.921, 19.57], [2.74, 3.739, 23.79], [1.541, 3.871, 19.787], [9.43, 0.241, 22.263], [2.145, 1.556, 18.764], [5.627, 2.026, 19.646], [4.698, 0.284, 20.061], [4.18, 0.241, 22.264], [5.548, 0.244, 23.737], [0.345, 5.495, 21.782], [8.316, 1.991, 21.975], [5.548, 7.243, 23.74], [3.143, 7.161, 17.493], [0.345, 8.993, 21.78], [9.53, 5.197, 15.07], [1.635, 6.756, 18.732], [6.845, 5.489, 23.366], [5.595, 8.993, 21.782], [4.341, 7.262, 20.207], [1.217, 1.7, 16.084], [7.99, 3.739, 23.789], [0.473, 1.913, 19.719], [3.624, 8.561, 10.177], [10.255, 6.358, 9.964], [8.246, 3.525, 16.457], [0.693, 5.523, 13.576], [3.166, 8.019, 14.266], [0.168, 0.564, 13.777], [3.852, 9.021, 18.009], [3.22, 5.394, 13.706], [4.951, 3.863, 13.945], [7.827, 8.743, 15.063], [4.601, 7.416, 15.818], [3.626, 2.482, 15.163], [10.341, 0.542, 16.719], [10.134, 8.17, 16.044], [9.874, 4.895, 17.931], [1.206, 3.712, 14.598], [8.593, 0.376, 16.512], [6.102, 9.857, 16.484], [4.128, 0.325, 16.745], [3.907, 10.134, 14.501]]}, "structure_after_r2SCAN": {"cell_angstrom": [10.5, 10.5, 29.0], "elements": "O Si Si O O Si Si O O Si O O Si O O O O O Si O O O O O O O O O Si O O Si O O O Si Si O O O Si O O O Si O O Si O O Si Si Si O Si O O O O Si O O Si Si Si O Si Si O O O O O O Hf O Hf Hf O O O O Hf Hf O Hf O O O O O O Hf Hf O O Hf Hf O O Hf O O Hf Hf O O O O Hf Hf O O Hf O O Hf O O O O O Hf O O Hf O Hf O Hf O O O O Hf O O O Hf O O O O Hf Sm O O Sm Sm Al O O Sm O O O Al Sm O O O O Sm O", "tags": "01110100000101101000111101010101000000001111011110100011100101011101100111221122212122111222121122112212222111121121112212121211122222121122112111111111111111111111", "positions_angstrom": [[0.079, 10.281, 7.562], [7.991, 4.618, 15.368], [5.326, 5.756, 10.262], [0.864, 3.836, 9.748], [1.404, 2.57, 7.358], [6.607, 3.265, 8.987], [5.028, 10.358, 6.926], [2.867, 2.865, 5.248], [10.083, 4.404, 7.582], [9.795, 4.608, 5.97], [2.537, 8.238, 8.331], [7.925, 2.886, 9.826], [1.362, 2.436, 5.737], [8.427, 7.818, 17.523], [4.544, 0.144, 10.948], [9.0, 10.304, 5.403], [5.557, 7.307, 10.214], [5.268, 10.115, 8.506], [1.043, 3.939, 8.158], [8.203, 4.44, 5.619], [7.055, 0.92, 14.469], [1.93, 5.443, 11.458], [8.117, 1.843, 12.195], [9.206, 8.976, 9.175], [4.459, 1.349, 6.623], [4.595, 2.384, 12.771], [0.972, 0.906, 5.346], [3.565, 7.374, 12.121], [0.024, 10.211, 5.925], [0.885, 7.805, 13.146], [4.045, 9.175, 6.394], [2.022, 2.373, 14.945], [6.815, 3.069, 7.402], [0.403, 8.743, 5.404], [2.076, 5.134, 7.763], [9.358, 0.05, 8.615], [3.682, 5.298, 7.985], [0.218, 3.483, 5.21], [10.279, 6.094, 5.521], [7.656, 1.917, 5.284], [3.372, 5.795, 12.152], [9.57, 1.9, 14.281], [6.321, 4.784, 9.45], [10.055, 4.689, 11.958], [0.621, 7.326, 6.144], [3.864, 5.458, 9.56], [2.421, 9.678, 12.12], [5.585, 0.63, 9.808], [7.441, 3.575, 14.132], [2.228, 7.192, 5.933], [8.05, 2.031, 13.793], [4.264, 2.882, 6.094], [7.805, 0.562, 6.148], [8.265, 0.832, 7.693], [8.237, 1.53, 10.635], [5.432, 2.194, 9.407], [4.852, 5.142, 11.767], [6.435, 10.212, 6.144], [4.238, 3.925, 7.352], [0.917, 9.006, 12.023], [4.31, 6.599, 7.232], [0.926, 8.524, 10.437], [3.308, 7.849, 6.942], [0.452, 5.084, 10.71], [10.421, 7.847, 9.26], [9.596, 0.959, 9.939], [7.058, 3.302, 5.832], [7.374, 10.294, 15.675], [10.352, 10.144, 12.392], [5.545, 3.432, 5.215], [0.199, 7.421, 7.728], [7.104, 0.397, 10.297], [9.585, 7.205, 20.151], [1.805, 1.425, 13.592], [4.191, 3.741, 22.341], [0.309, 3.744, 23.815], [3.652, 0.695, 12.853], [6.571, 7.63, 16.521], [5.607, 5.496, 21.858], [3.077, 5.49, 22.053], [2.751, 0.239, 23.863], [0.241, 10.068, 15.206], [6.855, 1.99, 23.441], [0.334, 5.572, 19.678], [8.328, 5.491, 22.053], [6.856, 8.989, 23.441], [1.843, 4.215, 17.128], [1.829, 7.358, 16.008], [6.789, 4.308, 19.294], [8.0, 7.239, 23.865], [5.56, 3.744, 23.813], [5.604, 1.994, 21.856], [0.096, 3.706, 16.55], [1.606, 8.988, 23.443], [6.854, 5.737, 15.537], [10.066, 2.139, 17.899], [1.606, 5.49, 23.444], [4.192, 7.241, 22.342], [5.94, 7.164, 18.388], [7.401, 1.706, 19.061], [1.606, 1.99, 23.441], [0.31, 0.243, 23.814], [-0.013, 9.577, 17.774], [9.443, 3.741, 22.341], [9.442, 7.242, 22.341], [0.309, 7.245, 23.817], [0.355, 1.994, 21.858], [7.212, 9.332, 19.459], [9.557, 3.573, 20.214], [5.326, 5.586, 19.623], [2.997, 3.45, 18.542], [3.078, 8.99, 22.053], [4.667, 2.241, 17.972], [8.336, 3.354, 18.616], [8.001, 0.239, 23.864], [9.798, 0.273, 20.159], [9.116, 8.963, 19.228], [4.364, 3.726, 20.191], [2.75, 7.237, 23.866], [3.077, 1.992, 22.052], [4.006, 5.317, 18.134], [8.328, 8.991, 22.053], [5.337, 8.919, 19.656], [2.752, 3.74, 23.867], [1.546, 3.851, 19.86], [9.441, 0.241, 22.34], [2.169, 1.556, 18.76], [5.647, 2.053, 19.736], [4.698, 0.304, 20.09], [4.191, 0.241, 22.34], [5.559, 0.245, 23.814], [0.357, 5.495, 21.859], [8.328, 1.992, 22.051], [5.559, 7.244, 23.816], [3.134, 7.123, 17.572], [0.356, 8.994, 21.857], [9.494, 5.246, 15.176], [1.634, 6.714, 18.817], [6.856, 5.49, 23.443], [5.606, 8.994, 21.858], [4.344, 7.25, 20.291], [1.185, 1.684, 16.151], [8.002, 3.74, 23.866], [0.502, 1.908, 19.782], [3.659, 8.587, 10.197], [10.288, 6.359, 9.955], [8.208, 3.549, 16.55], [0.647, 5.553, 13.604], [3.159, 8.067, 14.311], [0.158, 0.587, 13.808], [3.797, 8.967, 18.116], [3.17, 5.403, 13.717], [4.944, 3.934, 14.154], [7.753, 8.779, 15.125], [4.592, 7.372, 15.918], [3.572, 2.513, 15.321], [10.292, 0.548, 16.76], [10.073, 8.123, 16.061], [9.869, 4.913, 18.02], [1.169, 3.706, 14.688], [8.546, 0.427, 16.535], [6.041, 9.892, 16.562], [3.943, 0.398, 16.928], [3.918, 10.212, 14.52]]}, "notes_on_the_results": {"known_limit": "Where our DFT code holds a lanthanide's 4f shell in the core, it uses pslibrary's PAW files with an added f projector. That projector was set by agreement with VASP, so a repeat in VASP isn't wholly independent. "}, "run_times": ["melt and quench of 2 cells with the learned potential PET-MAD, 64 runs (164 atoms): 2,030 to 4,439 s each on 4 vCPUs (AMD EPYC, Intel Xeon).", "r²SCAN relaxation in our DFT code, 128 runs (164 atoms): 111 to 1,265 s each on 16 vCPUs (AMD EPYC, Intel Xeon).", "HSE06 single point in our DFT code, 4 runs (164 atoms): 467 to 897 s each on 16 vCPUs (AMD EPYC, Intel Xeon)."]}